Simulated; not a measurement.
{"formula": "Sn3N4", "space_group": "Fd-3m", "property": "the elastic constants, and the bulk, shear and Young's moduli", "method": {"name": "small strains, starting from the crystal as relaxed in MS2", "program": "VASP 6.6.1", "run_in": "MS2", "as_run": ["VASP strained the relaxed crystal, in MS2."], "in_general": "The cell is strained slightly along each independent direction, its atoms are relaxed, and the elastic constants are read from the stresses, in the ground state's own method and magnetic order. The moduli are Hill's means for a dense polycrystal at 0 K. They say how a perfect crystal gives at first, and nothing of when it yields or breaks. Our DFT code, VASP or ABINIT gives the forces and stresses, and our own scripts fit the constants to them. Outside our DFT code they also relax the atoms, and they correct VASP's stress for its cutoff."}, "notes": ["VASP strained the relaxed crystal, in MS2."], "values": {"bulk_modulus_in_GPa": 182, "shear_modulus_in_GPa": 100, "Young's_modulus_in_GPa": 253}, "structure": {"origin_choice": 2, "cell": {"a": 9.039}, "sites": [["Sn", "8a", 0.125, 0.125, 0.125], ["Sn", "16d", 0.5, 0.5, 0.5], ["N", "32e", 0.2591, 0.2591, 0.2591]], "relaxed_in": "MS2", "starting_structure": "a calculated one from the Materials Project"}, "notes_on_the_results": {"notes": ["Elastic constants in GPa (atoms relaxed under strains of about 1%): C₁₁ = 270, C₁₂ = 137, C₄₄ = 131.", "A polycrystal, by Hill's mean: bulk modulus 182 GPa, shear modulus 99.8 GPa, Young's modulus 253 GPa, Poisson's ratio 0.27."]}, "run_times": {"this_calculation": ["The learned potential PET-OMat, finite-difference Hessian to precondition DFT's relaxation for the elastic constants, 2 runs (14 atoms): 11 to 12 s each on 4 vCPUs (AMD EPYC).", "VASP, MS2 relaxation in a fixed cell for the elastic constants, 2 runs (14 atoms, 7×7×7 k-mesh, 3 steps): 12 to 13 min each on 16 vCPUs (Intel Xeon).", "Together these used 6.7 vCPU-hours."]}}